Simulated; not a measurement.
{"formula": "Na2MnSi2O6", "space_group": "Pnnm", "property": "band gap", "method": {"name": "HSE06, without phonons or spin–orbit coupling", "program": "dft", "known_error": "In our tests on eight chalcogenides of divalent manganese, HSE06 missed the measured gap by 0.3 eV on average, and was about 1 eV too narrow in the one oxide."}, "notes": ["Excitations within a partly filled d shell can absorb light far below this gap.", "Coordinates of k are in the reciprocal axes of the conventional cell.", "The remaining notes are on the crystal's structure and ground state.", "r²SCAN+U can choose the wrong magnetic order, or give one to a crystal that really has none."], "values": {"band_gap_eV": 3.66, "gap_type": "direct", "valence_top_at": "Γ", "conduction_bottom_at": "Γ", "least_direct_gap_eV": 3.66, "sizes_of_the_largest_moments_within_atomic_spheres_μB": {"Mn": 4.29}}, "structure": {"cell": {"a": 7.364, "b": 10.315, "c": 10.298}, "sites": [["Na", "2a", 0, 0, 0], ["Na", "2c", 0, 0.5, 0], ["Na", "8h", 0.0217, 0.2376, 0.2647], ["Mn", "2b", 0, 0, 0.5], ["Mn", "4g", 0.2336, 0.7356, 0], ["Si", "4g", 0.2471, 0.218, 0], ["Si", "8h", 0.2197, 0.5044, 0.2722], ["O", "4f", 0, 0.5, 0.2562], ["O", "4g", 0.0577, 0.2949, 0], ["O", "4g", 0.4423, 0.2872, 0], ["O", "8h", 0.2047, 0.0578, 0.3641], ["O", "8h", 0.2131, 0.8692, 0.1663], ["O", "8h", 0.232, 0.1214, 0.126]], "relaxed_in": "r²SCAN+U (U = 1.7 eV on Mn)", "starting_structure": "a calculated one from the Materials Project"}, "ground_state": {"method": "r²SCAN+U", "program": "dft", "energy_above_hull_meV_per_atom": 14, "band_gap_eV": 2.65, "magnetic_order": "antiferromagnetic"}, "notes_on_the_results": {"notes": ["The valence bands are as high at the zone-boundary point k = (0, 0.5, 0), to within 0.01 eV."]}, "run_times": {"this_property": ["HSE06 single point with band energies (66 atoms, 12 k-points, bands at 6 k-points, spin-polarised): 2.7 min on 32 vCPUs (Intel Xeon)."]}}